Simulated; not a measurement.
{"molecule": "W(CO)4(CNMe)", "what": "The cross section and rate for the ionisation of tetracarbonyl(methyl isocyanide)tungsten by electrons, with its polarisability, in the gas", "formula": "C6H3NO4W", "ligands": {"CO": "carbonyl", "CNMe": "methyl isocyanide"}, "about": "Each species is calculated as one molecule in vacuum, in its lowest form found. Molecules are chosen to fill series, and some have never been made.", "series": ["The ions of M(CO)4(CNMe), in the gas", "The ions of W(CO)4L (L neutral), in the gas"], "method": {"structure": "The lowest form found of the neutral, a singlet, from starts that the learned potential OrbMol-v2 proposed. It was relaxed in ωB97X-D3(BJ), in PySCF.", "cross_section": "The binary-encounter-Bethe (BEB) model of Kim and Rudd (Phys. Rev. A 50, 3954), a formula with no fitted constant, on the binding and kinetic energies of Hartree–Fock orbitals from PySCF 2.15.1. Those are in def2-TZVP. The level with the largest share (100%) of the orbital that ωB97X-D3(BJ)'s ion lacks is moved to ωB97M-V's vertical ionisation energy, as is any that lies above that, and the others keep Hartree–Fock's energies, which are often too deep. The rates depend strongly on those levels, so they're rougher than the peak. It's the total over all the ions that a collision gives, but leaves out excitation followed by autoionisation. Orbitals of like energies are listed together. Atoms beyond Ne have that basis uncontracted, and SBKJC core potentials, after Huo and Kim (Chem. Phys. Lett. 319, 576). Ionisation from those cores is left out.", "on_G₀W₀'s_levels": "The same sum, on ωB97X-D3(BJ)'s orbitals in that basis, with their binding energies from PySCF's G₀W₀ (density-fitted, by analytic continuation), and with no level moved. Each estimates a band of the photoelectron spectrum, without spin–orbit coupling, though beyond about 20 eV a real band often breaks up into satellites. Levels that DFT puts deeper than 40 eV only keep DFT's energies, and are marked so. A level's make-up is Löwdin's, in the free atoms' orbitals.", "dipole_and_polarisability": "ωB97M-V without its VV10 term, in PySCF, with all electrons in x2c-TZVPPall and diffuse functions. The polarisability is the electronic part alone, from the dipole in small static fields."}, "checks_against_measurements": ["On 1 measured peak cross section of a transition metal's compound, BEB on Hartree–Fock's levels is off by 0.30 Å² (2.0%), but that is too few to judge. BEB on G₀W₀'s levels is off by 9.7%.", "The rates, and the cross sections away from the peak, aren't checked.", "On 23 measured first photoelectron bands of transition metals' compounds (mostly closed shells), G₀W₀ is off by a mean of 0.25 eV (2.6%) and at most 0.7 eV, which passes the limit of 5% that was set beforehand. Their deeper levels aren't checked.", "On 16 measured polarisabilities (of hydrides, halides, three metallocenes and OsO4), ωB97M-V is off by a mean of 0.31 Å³ (3.6%), which passes the limit of 6% that was set beforehand, as do its trends. It had no case like this one, so this counts as unchecked."], "doubts": ["Some of these results are doubtful; see the notes after them."], "vertical_ionisation_energy_eV": {"ωB97M-V": 7.23, "PBE0-D3(BJ)": 7.55, "r²SCAN-D4": 7.64, "B2GP-PLYP-D3(BJ)": 7.59}, "Hartree–Fock_orbitals_[binding_eV,kinetic_eV,electrons]": [[7.8, 39.8, 4, "moved to the ionisation energy"], [8.0, 40.3, 2], [14.1, 38.1, 4], [15.4, 51.0, 4], [16.2, 51.8, 6], [16.7, 51.3, 4], [17.1, 49.9, 10], [18.2, 29.2, 4], [18.7, 50.3, 2], [20.6, 66.5, 2], [21.0, 47.2, 2], [21.3, 67.7, 4], [22.1, 57.5, 2], [28.8, 43.9, 2], [35.8, 58.6, 2], [39.7, 76.8, 4], [40.5, 77.3, 4], [52.2, 48.7, 6], [92.1, 36.3, 2], [308.8, 436.2, 12], [425.5, 601.7, 2], [561.2, 794.4, 8]], "BEB_cross_section_Å²": {"8 eV": 0.381, "10 eV": 1.78, "12 eV": 3.02, "15 eV": 4.58, "20 eV": 8.14, "30 eV": 14.8, "50 eV": 20.8, "70 eV": 22.5, "100 eV": 22.4, "200 eV": 18.5, "500 eV": 11.3, "1000 eV": 6.93}, "its_peak": {"eV": 82, "Å²": 22.7}, "BEB_rate_coefficient_for_Maxwellian_electrons_m³_per_s": {"kT = 2 eV": {"value": 1.8e-15, "with_the_methods'_highest_and_lowest_ionisation_energies": [1.4e-15, 1.8e-15]}, "kT = 3 eV": {"value": 8.5e-15, "with_the_methods'_highest_and_lowest_ionisation_energies": [7.3e-15, 8.5e-15]}, "kT = 5 eV": {"value": 3.8e-14, "with_the_methods'_highest_and_lowest_ionisation_energies": [3.4e-14, 3.8e-14]}, "kT = 10 eV": {"value": 1.6e-13, "with_the_methods'_highest_and_lowest_ionisation_energies": [1.5e-13, 1.6e-13]}}, "on_G₀W₀'s_levels": {"G₀W₀_levels_[binding_eV,kinetic_eV,electrons,make-up]": [[7.3, 43.4, 2, "62% W 5d, 20% O 2p"], [7.5, 43.2, 4, "61% W 5d, 22% O 2p"], [13.1, 41.2, 4, "39% C 2p, 35% N 2p"], [13.1, 49.5, 2, "36% C 2p, 36% C 2s"], [13.5, 50.3, 2, "31% C 2p, 30% O 2p"], [14.1, 53.0, 4, "47% O 2p, 27% C 2p"], [14.2, 52.8, 2, "61% O 2p, 31% C 2p"], [14.8, 48.5, 2, "31% W 5d, 24% C 2p"], [14.8, 52.4, 4, "64% O 2p, 32% C 2p"], [15.2, 51.4, 8, "62% O 2p, 32% C 2p"], [15.8, 54.0, 2, "42% O 2p, 22% C 2p"], [16.9, 30.1, 4, "50% C 2p, 23% N 2p"], [17.5, 66.7, 2, "46% O 2p, 22% C 2s"], [18.1, 68.8, 4, "52% O 2p, 20% O 2s"], [18.8, 50.0, 2, "27% C 2s, 21% C 2p"], [18.9, 48.9, 2, "27% C 2p"], [25.5, 45.8, 2, "40% C 2s, 37% N 2p"], [30.3, 59.1, 2, "50% N 2s, 25% C 2s"], [32.9, 77.6, 2, "58% O 2s"], [33.8, 78.4, 6, "58% O 2s"], [47.2, 49.1, 6, "96% W 5p", "DFT's"], [82.7, 37.0, 2, "93% W 5s", "DFT's"], [282.3, 435.4, 12, "99% C 1s", "DFT's"], [394.1, 601.1, 2, "99% N 1s", "DFT's"], [524.5, 793.7, 8, "100% O 1s", "DFT's"]], "BEB_cross_section_Å²": {"8 eV": 0.401, "10 eV": 1.76, "12 eV": 2.96, "15 eV": 4.91, "20 eV": 10.0, "30 eV": 17.8, "50 eV": 24.4, "70 eV": 26.1, "100 eV": 25.8, "200 eV": 21.1, "500 eV": 12.8, "1000 eV": 7.83}, "its_peak": {"eV": 80, "Å²": 26.2}, "BEB_rate_coefficient_for_Maxwellian_electrons_m³_per_s": {"kT = 2 eV": 1.8e-15, "kT = 3 eV": 9.1e-15, "kT = 5 eV": 4.3e-14, "kT = 10 eV": 1.9e-13}, "agreement": "Its first level, at 7.25 eV, is within 1% of ωB97M-V's vertical ionisation energy without its spin–orbit shift. Its peak is 16% above that on Hartree–Fock's levels, and its rate at kT = 3 eV is 7% above theirs."}, "in_ωB97M-V": {"dipole_moment_D": 7.7, "mean_polarisability_Å³": 23.5}, "atoms_in_ωB97X-D3(BJ)_Å": "W 0.000 0.000 0.000; C 0.509 1.380 -1.433; O 0.866 2.145 -2.208; C -0.374 -1.369 1.484; O -0.508 -2.130 2.329; C 0.014 1.474 1.391; O 0.047 2.306 2.183; C 1.891 -0.289 0.299; O 3.022 -0.474 0.466; C -0.135 -1.536 -1.479; N -0.169 -2.382 -2.276; C -0.149 -3.426 -3.237; H 0.726 -4.068 -3.061; H -0.089 -2.999 -4.248; H -1.064 -4.029 -3.149", "notes_on_the_results": {"doubts": ["ωB97M-V lies 0.32 eV outside the other functionals' range for the vertical ionisation energy, so the main value is unsure. In smaller compounds of transition metals where it did so, CCSD(T) usually lay towards the others."]}, "run_times": ["ωB97X-D3(BJ) relaxations of a neutral species, with its vibrations, and its single points in four functionals and with spin–orbit coupling, and its ions at that structure, its Hartree–Fock orbitals and its dipole in small fields, in PySCF (15 atoms): 1,456 s on 16 vCPUs (AMD EPYC).", "ωB97X-D3(BJ) single points of a neutral and its cation, with the neutral's Hartree–Fock orbitals and G0W0 levels, in PySCF (15 atoms): 252 s on 16 vCPUs (Intel Xeon)."]}